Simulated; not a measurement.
{"formula": "LaPd2Si2", "space_group": "P4/nmm", "property": "electric field gradients and quadrupole couplings", "method": {"name": "r²SCAN", "program": "our DFT code", "known_error": "In our tests on 74 crystals, 83 quadrupole couplings of various elements lay typically 10% from the measured ones, and within 25% four times in five, though small ones can be far off."}, "notes": ["The gradients are for atoms at rest. Vzz is the tensor's principal value of largest size. A coupling is the size of eQVzz/h, for the isotope's tabulated quadrupole moment Q (Stone, IAEA, INDC(NDS)-0833, 2021). A site's number counts its element's sites in the structure's order."], "caution": "Some of these results are doubtful; see the notes after them.", "structure": {"origin_choice": 2, "cell": {"a": 4.292, "c": 9.968}, "sites": [["La", "2c", 0.25, 0.25, 0.2549], ["Pd", "2a", 0.75, 0.25, 0], ["Pd", "2c", 0.25, 0.25, 0.6208], ["Si", "2b", 0.75, 0.25, 0.5], ["Si", "2c", 0.25, 0.25, 0.8725]], "relaxed_in": "r²SCAN", "starting_structure": "a calculated one from the Alexandria database"}, "values": {"sites": {"La": {"Vzz_1e21_V_per_m2": 3.42, "asymmetry": 0.0, "Vzz_axis": "along c", "isotope": "139La", "quadrupole_coupling_size_MHz": 17.0, "highest_NQR_line_MHz": 3.65}, "Pd1": {"Vzz_1e21_V_per_m2": 0.89, "asymmetry": 0.0, "isotope": "105Pd", "quadrupole_coupling_size_MHz": 14.2, "highest_NQR_line_MHz": 4.27}, "Pd2": {"Vzz_1e21_V_per_m2": null}, "Si1": {"Vzz_1e21_V_per_m2": -4.03, "asymmetry": 0.0}, "Si2": {"Vzz_1e21_V_per_m2": 0.48, "asymmetry": 0.0}}}, "ground_state": {"method": "r²SCAN", "program": "our DFT code", "energy_above_hull_meV_per_atom": 22, "magnetic_order": "none"}, "notes_on_the_results": {"notes": ["In 10²¹ V/m², Vzz comes out as −0.15 (asymmetry 0.00) at Pd2. That isn't given as a value, since it changes much with the k-points.", "The gradient at Pd1 is what is left of large parts that cancel. In our repeats of gradients over 0.3 × 10²¹ V/m² that passed our other checks, our DFT code's and VASP's sizes differed by over a quarter at 3 of 36 sites of Pd and 12 of 55 of Pt.", "At Pd1, Si1 and Si2, a coarser mesh of k-points may change the gradient by up to a quarter, or by 0.04 × 10²¹ V/m² where it is small.", "The remaining notes are on the crystal's structure and ground state.", "The crystal lies 22 meV per atom above another structure of this formula, a measured one (COD 1539730) in space group I4/mmm."]}, "run_times": {"this_property": ["Our DFT code, r²SCAN single point with electric field gradients (10 atoms, 2,250 k-points): 58 s on 16 vCPUs (Intel Xeon).", "Our DFT code, r²SCAN single point with electric field gradients (10 atoms, 1,024 k-points): 37 s on 4 vCPUs (Intel Xeon).", "Together these used 18 vCPU-minutes."]}}